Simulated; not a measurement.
{"formula": "Sr2Au4Zn3In", "space_group": "P-4m2", "property": "plasma frequency and Fermi velocity", "method": {"name": "r²SCAN", "program": "The DFT code and BoltzTraP2 26.3.1", "known_error": "In our tests on 28 metals, its plasma frequencies missed the measured ones by 13% in the median and were mostly too high, most of all in the magnets Fe and FeSn, at 1.7 and 2.6 times the measured."}, "notes": ["BoltzTraP2 interpolated the bands from 594 irreducible k-points. The sums over the Fermi surface are at 300 K, without spin–orbit coupling. The plasma frequency is Drude's, unscreened. All electrons are taken to have one mean free path λ, which isn't calculated. Correlations that make electrons heavier are left out."], "structure": {"cell": {"a": 4.586, "c": 10.545}, "sites": [["Sr", "2g", 0, 0.5, 0.2368], ["Au", "1a", 0, 0, 0], ["Au", "1b", 0.5, 0.5, 0], ["Au", "2g", 0, 0.5, 0.6422], ["Zn", "1c", 0.5, 0.5, 0.5], ["Zn", "2g", 0, 0.5, 0.883], ["In", "1d", 0, 0, 0.5]], "relaxed_in": "r²SCAN", "starting_structure": "a calculated one from the Alexandria database"}, "values": {"plasma_frequency_eV": 4.94, "rms_fermi_velocity_1e5_m_per_s": 7.28, "resistivity_times_mean_free_path_1e-16_ohm_m2": 15.3, "lowest_plasma_frequency_eV": 3.75, "highest_plasma_frequency_eV": 5.44, "resistivity_times_mean_free_path_along_best_axis_1e-16_ohm_m2": 12.5, "resistivity_times_mean_free_path_along_worst_axis_1e-16_ohm_m2": 28.3}, "ground_state": {"method": "r²SCAN", "program": "dft", "energy_above_hull_meV_per_atom": 12, "magnetic_order": "none"}, "notes_on_the_results": {"notes": ["The plasma frequency is 5.44 eV in the ab plane and 3.75 along c, with a root mean square of 4.94. On their own k-mesh, these sums have 0.39 states per eV and atom at the Fermi level.", "The resistivity times λ is 12.5 × 10⁻¹⁶ Ω m² in the ab plane and 28.3 along c, with a harmonic mean of 15.3."]}, "run_times": {"this_property": ["r²SCAN single point with band energies (10 atoms, 196 k-points, bands at 40 k-points): 32 s on 4 vCPUs (AMD EPYC).", "r²SCAN single point with band energies, 6 runs (10 atoms, 196 k-points): from 18 s (bands at 228 k-points) to 41 s (bands at 320 k-points) on 16 vCPUs (AMD EPYC), summing to 3.1 min.", "BoltzTraP2, band interpolation and Boltzmann transport, 4 runs (10 atoms, 10 bands): from 9 s (40 irreducible k-points) to 13 s (594 irreducible k-points) on 4 vCPUs (AMD EPYC), summing to 44 s.", "Together these used 55 vCPU-minutes."]}}